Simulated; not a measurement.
{"step": "HCOOH* → COOH* + H*", "covered_by": "acac*, 3 in the cell, or 1.6 a nm²", "abbreviations": {"acac": "acetylacetonate, C5H7O2"}, "face": "Ir(211)", "about": "Part of a network of reactions for the thermal atomic layer deposition of Ir on itself. The slab was cut from the crystal at rev-vdW-DF2's lattice (a = 3.859 Å), and is 8.5 Å thick, with its lowest 50% of atoms held. It has (111) terraces three atoms wide, between (100) steps. In rev-vdW-DF2's tests of this slab with Cl, CO and an adatom, a finer k-mesh than the energies' moved an energy of adsorption by up to 0.008 eV (0.4%), a wider cell (where the site was the same) by 0.009 eV (0.5%), and more held layers by 0.02 eV (1.2%), where the percentages are of those energies' mean size.", "method": "Plane-wave PAW DFT in our DFT code. rev-vdW-DF2 made the structures and vibrations, from starts that learned potentials proposed, and r²SCAN+rVV10, optB88-vdW and RPBE are single points on those structures. optB88-vdW is close kin to rev-vdW-DF2, so their agreement shows little. RPBE has no dispersion, so it binds large fragments too weakly, to the slab and to each other. A star marks what is adsorbed. Energies are electronic, with no zero-point energy unless they say so. PET-MAD ran with D3 dispersion. The slab is Ir120, with its lowest 60 atoms held, in a cell of 1.82 nm² by 27.5 Å, with a dipole correction. Its k-mesh is 2×2 shifted for structures and 2×2 shifted for energies, which are extrapolated from a Gaussian smearing of 0.2 eV. Each energy had a search for lower electronic states. rev-vdW-DF2's also tested for a magnet, and the other methods have spin only where it found one. In a bond or a structure the slab's atoms are marked (s) and the layer's (l), and z is from the slab's highest atom under the layer alone. Atoms count as bonded within 1.22 times the sum of their covalent radii plus 0.1 Å, and hollows of different stacking aren't told apart. Wavenumbers are with the slab held still, so by the reduced mass the stretch of a bond to one of its atoms is too low, by up to about half where that atom is much the lighter. The layer is held still too, so the stretch of a heavy atom's bond to one of its light atoms can be several times too low. The layer's copies are spectators, and whatever the equation names is added to them. Every structure has that same count, which stay whole on the slab but are arranged anew, and its energy is taken against the layer alone, as its own search arranged it, which needn't be the lowest way. What is added can squeeze the spectators into the rest of a small cell, which can cost more than on a wide face at this coverage. Only a metal atom that is added, bare or in a complex, may bond to spectators, and not if one of its ligands is their like. Any other bond to one counts as another species, and so as another step. Whether such a layer would form, or last at a process's temperature, isn't tested here. Each reactant and product is at its lowest found, in a cell of its own with the whole layer.", "the_layer_alone_in_rev-vdW-DF2": {"copies_by_their_bonds": {"C to 1 Ir (×2); O to 1 Ir (×2)": 2, "C to 1 Ir (×3); O to 1 Ir (×2)": 1}}, "search": "The learned potential PET-MAD began 18 scans and 40 guesses with the bonds half made, tried tops in 64 further arrangements of the spectators, and refined the lowest. DFT tried 3 of its lowest paths, and a lower one may exist. Moves between sites, of the spectators too, are taken to be faster than the step.", "known_errors": ["Against 15 barriers of small molecules on Ru, Rh, Ir and NiAl, derived from measurements (three are those of functionals that match molecular beams, one of them RPBE), the mean absolute error was 0.41 eV (46% of the mean size) in rev-vdW-DF2, 0.50 (55%) in r²SCAN+rVV10, 0.35 (39%) in optB88-vdW and 0.16 (18%) in RPBE. On average rev-vdW-DF2 put the 7 from the gas 0.56 eV (77%) too low, the 5 splittings on the surface 0.29 eV (31%) too low and the 3 recombinations 0.28 eV (22%) too high. In rev-vdW-DF2, 29 differences between them of over 0.2 eV (0.87 on average) were 58% off, and 86% had the right sign. So rev-vdW-DF2 missed our pass mark (0.2 eV and 25%, with differences under 50% off and 85% right in sign). RPBE met it. Trends between faces are barely tested. No measured case had a halogen, a precursor or a large ligand, or was on Mo or a silicide.", "That check is of clean faces. Among spectators only two values were checked, water's binding among O on Ru and CO's barrier to burning among O on Rh (with 0.44 of a layer, against the measured 0.5), and the mean absolute error was 0.18 eV (20% of the mean size) in rev-vdW-DF2, 0.33 (37%) in r²SCAN+rVV10, 0.18 (21%) in optB88-vdW and 0.27 (30%) in RPBE. These are too few for a pass.", "A lower arrangement may exist. A fragment that is no step's reactant has seldom had such a start.", "Of 161 random states and tops on covered faces, a search twice as long from another seed found one lower by over 0.1 eV for 29 (18%), by 1.12 eV at most, and only a higher one for 25. It found one for 1 of the 2 that had none.", "In 14 random cases with no spin in the narrower cells, VASP's r²SCAN+rVV10 gave the saddles' heights over their two ends within 0.008 eV of this program's on average (1.0% of their mean size), and 0.04 eV at worst."], "outcome": "The top is a saddle that was converged on DFT's forces, with a negative curvature along its mode. DFT relaxations from its two sides gave the structures before and after it. Those could stop at 0.05 eV/Å, so either may be a shelf and no true minimum.", "top_above_the_reactants_eV": {"covered": {"r²SCAN+rVV10": 0.21, "optB88-vdW": 0.32, "RPBE": 0.28}, "clean": {"rev-vdW-DF2": 0.1, "r²SCAN+rVV10": 0.06, "optB88-vdW": 0.16, "RPBE": 0.21}}, "top_above_the_free_molecule_eV": {"covered": {"r²SCAN+rVV10": -1.01, "optB88-vdW": -0.72, "RPBE": 0.01, "signs": "too near zero to tell"}, "clean": {"rev-vdW-DF2": -1.01, "r²SCAN+rVV10": -1.28, "optB88-vdW": -0.97}}, "top_above_the_products_eV": {"covered": {"r²SCAN+rVV10": 1.59, "optB88-vdW": 1.43, "RPBE": 1.5}, "clean": {"rev-vdW-DF2": 1.12, "r²SCAN+rVV10": 1.23, "optB88-vdW": 1.1, "RPBE": 1.19}}, "reaction_energy_eV": {"covered": {"rev-vdW-DF2": -1.21, "r²SCAN+rVV10": -1.37, "optB88-vdW": -1.11, "RPBE": -1.22, "range": "0.26 eV, 21% of their mean size (0.26 eV without RPBE)", "signs": "agree"}, "clean": {"rev-vdW-DF2": -1.01, "r²SCAN+rVV10": -1.17, "optB88-vdW": -0.94, "RPBE": -0.99}}, "rise_of_the_top_from_the_clean_face_eV": {"r²SCAN+rVV10": 0.28, "RPBE": 0.28, "signs": "agree"}, "rates": {"about": "By transition-state theory, at kT/h over the highest in free energy of the top and the two sides, with no tunnelling, diffusion or count of equivalent paths. Where two fragments meet, a constant is per site, and is to be multiplied by both coverages. The adsorbate's atoms vibrate harmonically on a rigid slab, with imaginary modes and those under 50 cm⁻¹ raised to that, which understates the entropy of what is loosely bound. They leave out the layer's own vibrations and the entropy of its arrangements.", "°C": [200, 300, 400], "forward": {"rev-vdW-DF2_zero_point_change_to_the_top_eV": -0.09, "rev-vdW-DF2_prefactor_over_the_top_at_300_°C_per_s": "1.2e+12", "log10_rate_constant_per_s": {"rev-vdW-DF2": [10.3, 10.6, 10.9], "r²SCAN+rVV10": [10.7, 11.0, 11.2], "optB88-vdW": [9.5, 10.0, 10.4], "RPBE": [10.0, 10.4, 10.7], "range": [1.2, 1.0, 0.8], "range_without_RPBE": [1.2, 1.0, 0.8]}}, "backward": {"rev-vdW-DF2_zero_point_change_to_the_top_eV": 0.02, "rev-vdW-DF2_prefactor_over_the_top_at_300_°C_per_s": "5.6e+12", "log10_rate_constant_per_s": {"rev-vdW-DF2": [-3.0, -0.3, 1.7], "r²SCAN+rVV10": [-4.4, -1.4, 0.8], "optB88-vdW": [-2.8, 0.0, 1.9], "RPBE": [-3.5, -0.6, 1.4], "range": [1.6, 1.4, 1.1], "range_without_RPBE": [1.6, 1.4, 1.1]}}, "from_the_gas": {"about": "Of an ideal gas that is trapped at every collision, and then either leaves or takes this step, on 15 sites a nm². It assumes a free way to where the path begins, which may be a ready hole in the layer, so the real chance may be orders of magnitude lower.", "collisions_per_site_and_s_at_10_Pa": [12000.0, 11000.0, 10000.0], "log10_chance_per_collision_if_the_way_in_is_free": {"rev-vdW-DF2": [0.0, 0.0, 0.0], "r²SCAN+rVV10": [0.0, 0.0, 0.0], "optB88-vdW": [0.0, 0.0, 0.0], "RPBE": [-4.2, -4.2, -4.1], "range": [4.2, 4.2, 4.1], "range_without_RPBE": [0.0, 0.0, 0.0]}}}, "in_rev-vdW-DF2": {"apart": {"HCOOH*": "O to 1 Ir", "H*": "H to 2 Ir", "COOH*": "O to 1 Ir; C to 1 Ir"}, "along_the_path": {"before": {"eV_against_the_top_on_the_structures_mesh": -0.1, "parting_C2–H3_Å": 1.11, "bonded": "O to 1 Ir; C to 1 Ir"}, "top": {"eV_against_the_top_on_the_structures_mesh": 0.0, "parting_C2–H3_Å": 1.2, "bonded": "O to 1 Ir; C to 1 Ir; H to 1 Ir"}, "after": {"eV_against_the_top_on_the_structures_mesh": -0.55, "parting_C2–H3_Å": 2.29, "bonded": "O to 1 Ir; C to 1 Ir; H to 1 Ir"}}, "at_the_top": {"bonds_to_the_slab_Å": {"O1–Ir(s)": [2.08], "C2–Ir(s)": [2.07], "H3–Ir(s)": [1.95]}, "own_bonds_Å": {"O1–C2": 1.31, "C2–H3": 1.2, "C2–O4": 1.36, "O4–H5": 0.98}, "bader_charge_e": -0.3, "bader_charges_e": {"O1": -1.03, "C2": 1.16, "H3": 0.05, "O4": -1.06, "H5": 0.58}, "work_function_eV": {"the_layer_alone": 4.23, "with_it": 4.03}, "wavenumbers_cm-1": "225i 70 131 189 255 362 413 632 855 1031 1073 1235 1305 2070 3552", "to_the_nearest_spectators_Å": ["H5–H(l) 2.58", "H3–O(l) 3.25", "O4–H(l) 4.98"], "structure_Å": "O1 0.00 0.00 1.72; C2 0.26 -1.28 1.65; H3 -0.65 -2.03 1.88; O4 1.37 -1.73 2.29; H5 2.04 -1.01 2.29; Ir(s) -0.99 0.46 -0.04; Ir(s) -0.44 -2.21 -0.05; H(l) 3.00 1.39 2.27; O(l) 0.04 -5.20 2.04; H(l) 4.62 -5.19 3.81"}}, "notes": ["Some of the clean face's values are from a cell of another width.", "On the clean face, the saddle's mode hardly changes the reacting C–H distance, so it's mainly another motion, such as a turn, a slide or an approach to the slab."], "doubts": ["The barrier to getting through the layer from the gas has no estimate here, and may be what limits this step."], "run_times": ["a search for a fragment's layers with the learned potential PET-MAD (260 atoms): 10,130 s on 16 vCPUs (AMD EPYC).", "anneals by molecular dynamics, and relaxations with a learned potential, and not DFT (162 atoms): 131 s on one shared H100.", "relaxations with a learned potential, and not DFT (162 atoms): 2 s on one shared H100.", "rev-vdW-DF2 relaxation of a slab in our DFT code, 5 runs (162 atoms): 807 to 1,694 s each on 16 vCPUs (AMD EPYC, Intel Xeon).", "rev-vdW-DF2 single point on a slab in our DFT code, with a search for lower electronic states, 4 runs (162 to 167 atoms): 196 to 1,807 s each on 16 vCPUs (AMD EPYC, Intel Xeon).", "a search for a fragment's poses with the learned potential PET-MAD (125 atoms): 1,403 s on 16 vCPUs (Intel Xeon).", "a search for a step's saddles with the learned potential PET-MAD, 2 runs (125 to 167 atoms): 1,599 to 3,600 s each on 16 vCPUs (AMD EPYC).", "a search for a fragment's poses among spectators with the learned potential PET-MAD (167 atoms): 874 s on 16 vCPUs (Intel Xeon).", "rev-vdW-DF2 search for a saddle and its ends in our DFT code, with the learned potential PET-MAD choosing the steps (167 atoms): 8,412 s on 16 vCPUs (Intel Xeon).", "r²SCAN+rVV10 single point on a slab in our DFT code, with a search for lower electronic states, 2 runs (162 to 167 atoms): 313 to 373 s each on 16 vCPUs (AMD EPYC).", "optB88-vdW single point on a slab in our DFT code, with a search for lower electronic states, 2 runs (162 to 167 atoms): 160 to 165 s each on 16 vCPUs (AMD EPYC, Intel Xeon).", "RPBE single point on a slab in our DFT code, with a search for lower electronic states, 2 runs (162 to 167 atoms): 88 to 98 s each on 16 vCPUs (AMD EPYC).", "rev-vdW-DF2 force constants of an adsorbate by finite differences in our DFT code (167 atoms): 2,113 s on 16 vCPUs (AMD EPYC)."]}